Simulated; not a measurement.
{"formula": "Ni2Cu2Ga", "space_group": "C2/m", "property": "electric field gradients and quadrupole couplings", "method": {"name": "r²SCAN", "program": "our DFT code", "known_error": "In our tests on 74 crystals, 83 quadrupole couplings of various elements lay typically 10% from the measured ones, and within 25% four times in five, though small ones can be far off."}, "notes": ["The gradients are for atoms at rest. Vzz is the tensor's principal value of largest size. A coupling is the size of eQVzz/h, for the isotope's tabulated quadrupole moment Q (Stone, IAEA, INDC(NDS)-0833, 2021).", "The gradient at Ni is less sure than the known error says. In our repeats of gradients over 0.3 × 10²¹ V/m² that passed our other checks, our DFT code's and VASP's sizes differed by over a quarter at 17 of 48 sites of Ni and 12 of 44 of Ir, against 4% of all others."], "caution": "Some of these results are doubtful; see the notes after them.", "values": {"sites": {"Ni": {"Vzz_1e21_V_per_m2": -2.35, "asymmetry": 0.72, "isotope": "61Ni", "quadrupole_coupling_size_MHz": 9.22, "highest_NQR_line_MHz": 4.99}, "Cu": {"Vzz_1e21_V_per_m2": 1.19, "asymmetry": 0.89, "Vzz_axis": "at 71° to its shortest bond (to Cu)", "isotope": "63Cu", "quadrupole_coupling_size_MHz": 6.31, "highest_NQR_line_MHz": 3.55}, "Ga": {"Vzz_1e21_V_per_m2": 2.59, "asymmetry": 0.58, "isotope": "69Ga", "quadrupole_coupling_size_MHz": 10.7, "highest_NQR_line_MHz": 5.65}}}, "structure": {"cell": {"a": 7.767, "b": 3.623, "c": 5.476, "beta": 132.28}, "sites": [["Ni", "4i", 0.4005, 0, 0.1969], ["Cu", "4i", 0.1946, 0, 0.5968], ["Ga", "2a", 0, 0, 0]], "relaxed_in": "r²SCAN", "starting_structure": "a calculated one from the Alexandria database"}, "ground_state": {"method": "r²SCAN", "program": "our DFT code", "energy_above_hull_meV_per_atom": 75, "magnetic_order": "none"}, "notes_on_the_results": {"notes": ["By Löwdin's projections, Cu's d orbitals hold 9.73 electrons, and dxy + dx²−y² − (dxz + dyz)/2 − dz² is +0.03, with z along the axis of Vzz. These counts move charge from anions to cations, so they compare only between sites with like neighbours, and to about 0.03 electron. A positive imbalance makes Vzz more positive, but uneven p orbitals, which aren't counted, often outweigh it.", "At Ni and Ga, a coarser mesh of k-points may change the gradient by up to a quarter, or by 0.04 × 10²¹ V/m² where it is small.", "Where the asymmetry is near 1, Vzz's sign and axis say little."]}, "run_times": {"this_property": ["Our DFT code, r²SCAN single point with electric field gradients, 2 runs (5 atoms): 27 s (3,456 k-points) and 31 s (7,200 k-points) on 16 vCPUs (Intel Xeon).", "Our DFT code, r²SCAN single point (5 atoms, 1,568 k-points): 66 s on 4 vCPUs (Intel Xeon).", "Together these used 20 vCPU-minutes."]}}